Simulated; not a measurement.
{"formula": "Er(SeO3)F", "space_group": "P2_1/c", "property": "band gap under pressure", "method": {"name": "r²SCAN, from cells of slightly less and more volume with the shape and atoms relaxed, at 0 K", "program": "our DFT code", "known_error": "In our tests of r²SCAN on nine mostly stiff crystals without moments, the gap's dE/d ln V was on average 1.0 eV from the measured one and its dE/dP 7 meV per GPa, though a soft crystal's error per GPa can be many times that; none of those tests used our PAW files with 4f in the core."}, "notes": ["With 4f held in the core, the band edges are those of the other electrons, and the real crystal may have a 4f level between them.", "The remaining notes are on the crystal's structure and ground state.", "Er is calculated as trivalent, with its 4f electrons held in the core, so their moment and levels are left out. Its PAW file is pslibrary's, regenerated with an added f projector that was set by agreement with VASP.", "The gap in r²SCAN is usually too narrow, but the 4f levels that are left out, above all Pr's and Tb's, can really lie inside a wide gap, and make the real one narrower still."], "caution": "Some of these results are doubtful; see the notes after them.", "values": {"gap_slope_with_pressure_meV_per_GPa": -5.1, "gap_slope_with_log_volume_eV": 0.36, "least_direct_gap_slope_with_log_volume_eV": 0.54, "hydrostatic_bulk_modulus_GPa": 71.0}, "structure": {"cell": {"a": 6.526, "b": 6.854, "c": 7.105, "beta": 98.58}, "sites": [["Er", "4e", 0.1377, 0.1413, 0.3245], ["Se", "4e", 0.3532, 0.6188, 0.2899], ["O", "4e", 0.1749, 0.0315, 0.6486], ["O", "4e", 0.1778, 0.6932, 0.7799], ["O", "4e", 0.4836, 0.1851, 0.361], ["F", "4e", 0.1636, 0.1179, 0.0252]], "relaxed_in": "r²SCAN", "starting_structure": "a calculated one from the Materials Project"}, "ground_state": {"method": "r²SCAN", "program": "our DFT code", "energy_above_hull_meV_per_atom": 0, "band_gap_eV": 4.86, "magnetic_order_without_4f_moments": "none"}, "notes_on_the_results": {"notes": ["With 2% less and more volume (steps of 0.02 in ln V), and the shape and atoms relaxed, the pressure changes by +1.51 and −1.33 GPa, which is a bulk modulus of 71.0 GPa. Each 1% of volume changes a by 0.19%, b by 0.43% and c by 0.32%, and the angles too.", "The r²SCAN gap changes by −8 meV when squeezed and by +6 meV when stretched, so dE/d ln V is 0.36 eV and dE/dP is −5.1 meV per GPa.", "The least direct gap changes by −12 meV when squeezed and by +10 meV when stretched, so its dE/d ln V is 0.54 eV and its dE/dP is −7.6 meV per GPa.", "A slope of under 1 eV in the volume is within the method's error, so even its sign is unsure."]}, "run_times": {"this_property": ["Our DFT code, r²SCAN relaxation in a fixed cell, 7 runs (24 atoms, 126 k-points): from 15 s (3 steps) to 39 s (6 steps) on 16 vCPUs (AMD EPYC), summing to 3.3 min.", "Our DFT code, r²SCAN single point with band energies, 3 runs (24 atoms, 36 k-points): from 10 s to 13 s (both of those: bands at 52 k-points) on 16 vCPUs (AMD EPYC), summing to 36 s.", "Together these used 62 vCPU-minutes."]}}